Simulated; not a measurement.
{"formula": "CoP", "space_group": "Pnma", "property": "the elastic constants, and the bulk, shear and Young's moduli", "method": {"name": "small strains, starting from the crystal as relaxed in r²SCAN+D3", "program": "our DFT code", "run_in": "r²SCAN+D3", "as_run": ["Our DFT code strained the relaxed crystal, in r²SCAN+D3."], "in_general": "The cell is strained slightly along each independent direction, its atoms are relaxed, and the elastic constants are read from the stresses, in the ground state's own method and magnetic order. The moduli are Hill's means for a dense polycrystal at 0 K. They say how a perfect crystal gives at first, and nothing of when it yields or breaks. Our DFT code, VASP or ABINIT gives the forces and stresses, and our own scripts fit the constants to them. Outside our DFT code they also relax the atoms, and they correct VASP's stress for its cutoff."}, "notes": ["Our DFT code strained the relaxed crystal, in r²SCAN+D3."], "structure": {"cell": {"a": 4.978, "b": 3.241, "c": 5.51}, "sites": [["Co", "4c", -0.0004, 0.25, 0.2002], ["P", "4c", 0.191, 0.25, 0.581]], "relaxed_in": "r²SCAN+D3", "starting_structure": "a measured one from the Crystallography Open Database"}, "values": {"bulk_modulus_in_GPa": 210, "shear_modulus_in_GPa": 124, "Young's_modulus_in_GPa": 311}, "notes_on_the_results": {"notes": ["Elastic constants in GPa (atoms relaxed under strains of about 2%, x along a and y in the plane of a and b): C₁₁ = 400, C₁₂ = 133, C₁₃ = 120, C₂₂ = 347, C₂₃ = 146, C₃₃ = 343, C₄₄ = 114, C₅₅ = 153, C₆₆ = 130.", "A polycrystal, by Hill's mean: bulk modulus 210 GPa, shear modulus 124 GPa, Young's modulus 311 GPa, Poisson's ratio 0.25."]}, "run_times": {"this_calculation": ["Our DFT code, r²SCAN+D3 relaxation in a fixed cell for the elastic constants, 7 runs (8 atoms, 3,528 k-points, spin-polarised): from 1.9 min (3 steps) to 16 min (5 steps) on 16 vCPUs, summing to 47 min."]}}